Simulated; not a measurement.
{"step": "RhCl(CO)2* → RhCl(CO)* + CO*", "face": "Rh(211)", "about": "Part of a network of reactions for the thermal atomic layer deposition of Rh on itself. The slab was cut from the crystal at rev-vdW-DF2's lattice (a = 3.811 Å), and is 8.4 Å thick, with its lowest 50% of atoms held. It has (111) terraces three atoms wide, between (100) steps. In rev-vdW-DF2's tests of this slab with Cl, CO and an adatom, a finer k-mesh than the energies' moved an energy of adsorption by up to 0.02 eV (1.3%), a wider cell (where the site was the same) by 0.006 eV (0.4%), and more held layers by 0.03 eV (1.7%), where the percentages are of those energies' mean size. The clean slab has no moment in rev-vdW-DF2, but r²SCAN+rVV10 has a magnetic state that is 2 meV an atom lower, which isn't used.", "method": "Plane-wave PAW DFT in our DFT code. rev-vdW-DF2 made the structures and vibrations, from starts that learned potentials proposed, and r²SCAN+rVV10, optB88-vdW and RPBE are single points on those structures. optB88-vdW is close kin to rev-vdW-DF2, so their agreement shows little, and RPBE has no dispersion, so it binds large fragments too weakly. A star marks what is adsorbed. Each fragment is alone in its cell on a clean face, where a film that grows is crowded and rough. Energies are electronic, with no zero-point energy unless they say so. The slab is Rh72, with its lowest 36 atoms held, in a cell of 1.07 nm² by 25 Å, with a dipole correction. Its k-mesh is 2×2 shifted for structures and 3×3 for energies, which are extrapolated from a Gaussian smearing of 0.2 eV. Each energy had a search for lower electronic states. rev-vdW-DF2's also tested for a magnet, and the other methods have spin only where it found one. Wavenumbers are with the slab held still, so by the reduced mass the stretch of a bond to one of its atoms is too low, by up to about half where that atom is much the lighter. Reactants and products are each at their lowest found, and apart, from runs that aren't among those timed here. For a metal complex that any cycle doses, a whole silane, H2, O2, O3 and N2O, that is only among the forms in which it lands from the gas. Free molecules and solids were relaxed in rev-vdW-DF2 too, in cells and meshes of their own, and each method has one cutoff for them and the slab. Atoms count as bonded within 1.22 times the sum of their covalent radii plus 0.1 Å, and hollows of different stacking aren't told apart.", "search": "The learned potential PET-MAD began 18 scans and 40 guesses with the bonds half made, and refined the lowest, which it also tried at 24 other places. Another learned potential climbed from 32 copies of the lowest tops. DFT tried 4 of the lowest paths, and a lower one may exist. Moves between sites and conformers are taken to be faster than the step. One calculator jumped between all these structures, which is the likely cause of any warning on its trajectory's energy.", "known_errors": ["Against 15 barriers of small molecules on Ru, Rh, Ir and NiAl, derived from measurements (three are those of functionals that match molecular beams, one of them RPBE), the mean absolute error was 0.41 eV (46% of the mean size) in rev-vdW-DF2, 0.50 (55%) in r²SCAN+rVV10, 0.35 (39%) in optB88-vdW and 0.16 (18%) in RPBE. On average rev-vdW-DF2 put the 7 from the gas 0.56 eV (77%) too low, the 5 splittings on the surface 0.29 eV (31%) too low and the 3 recombinations 0.28 eV (22%) too high. In rev-vdW-DF2, 29 differences between them of over 0.2 eV (0.87 on average) were 58% off, and 86% had the right sign. So rev-vdW-DF2 missed our pass mark (0.2 eV and 25%, with differences under 50% off and 85% right in sign). RPBE met it. Trends between faces are barely tested. No measured case had a halogen, a precursor or a large ligand, or was on Mo or a silicide.", "In all 26 whole reactions that were checked against tabulated enthalpies (of metal halides, carbonyls and RuO₄), all four methods put the way from the gaseous precursor to the film too far uphill, by a mean 1.6 to 1.9 eV a molecule (47% to 57% of the mean size). Their spread doesn't show this error, and how it's shared among the steps is unknown.", "A random 162 steps were searched again on PET-MAD alone, about three times as hard and from another seed. In rev-vdW-DF2 its top was over 0.1 eV lower (about 14% of a typical barrier) in 24, and that much higher in 11. Only 10 of the lower ones were converged saddles that lead to the products, and those were at most 0.5 eV lower.", "As a test of the program alone, VASP made r²SCAN+rVV10 single points on the same structures for 1099 steps of smaller fragments without spin. Its barriers differed from our DFT code's by a mean 0.004 eV (0.6% of their mean size), and by at most 0.03."], "outcome": "The top is a saddle that was converged on DFT's forces, with a negative curvature along its mode. DFT relaxations from its two sides gave the structures before and after it. Those could stop at 0.05 eV/Å, so either may be a shelf and no true minimum.", "top_above_the_reactants_eV": {"rev-vdW-DF2": 0.04, "r²SCAN+rVV10": 0.05, "optB88-vdW": 0.01, "RPBE": 0.01, "range": "0.04 eV, of values near zero (0.04 eV without RPBE)"}, "top_above_the_free_molecule_eV": {"rev-vdW-DF2": -4.34, "r²SCAN+rVV10": -4.88, "optB88-vdW": -4.27, "RPBE": -2.62, "range": "2.26 eV, 56% of their mean size (0.61 eV without RPBE)", "signs": "agree"}, "reaction_energy_eV": {"rev-vdW-DF2": -0.51, "r²SCAN+rVV10": -0.55, "optB88-vdW": -0.5, "RPBE": -0.61, "range": "0.11 eV, 20% of their mean size (0.05 eV without RPBE)", "signs": "agree"}, "rates": {"about": "By transition-state theory, at kT/h over the highest in free energy of the top and the two sides, with no tunnelling, diffusion or count of equivalent paths. Where two fragments meet, a constant is per site, and is to be multiplied by both coverages. The adsorbate's atoms vibrate harmonically on a rigid slab, with imaginary modes and those under 50 cm⁻¹ raised to that, which understates the entropy of what is loosely bound.", "°C": [200, 300, 400], "forward": {"rev-vdW-DF2_zero_point_change_to_the_top_eV": -0.01, "rev-vdW-DF2_prefactor_over_the_top_at_300_°C_per_s": "4.0e+12", "log10_rate_constant_per_s": {"rev-vdW-DF2": [12.2, 12.3, 12.3], "r²SCAN+rVV10": [12.1, 12.2, 12.3], "optB88-vdW": [12.5, 12.5, 12.6], "RPBE": [12.5, 12.5, 12.5], "range": [0.4, 0.3, 0.3], "range_without_RPBE": [0.4, 0.3, 0.3]}}, "backward": {"rev-vdW-DF2_zero_point_change_to_the_top_eV": -0.01, "rev-vdW-DF2_prefactor_over_the_top_at_300_°C_per_s": "1.0e+13", "log10_rate_constant_per_s": {"rev-vdW-DF2": [7.3, 8.3, 9.0], "r²SCAN+rVV10": [6.7, 7.9, 8.7], "optB88-vdW": [7.7, 8.6, 9.3], "RPBE": [6.5, 7.6, 8.4], "range": [1.2, 1.0, 0.9], "range_without_RPBE": [1.0, 0.7, 0.6]}}, "from_the_gas": {"about": "Of an ideal gas that is trapped at every collision, and then either leaves or takes this step, on 15 sites a nm².", "collisions_per_site_and_s_at_10_Pa": [5800.0, 5300.0, 4900.0], "log10_chance_per_collision": {"rev-vdW-DF2": [0.0, 0.0, 0.0], "r²SCAN+rVV10": [0.0, 0.0, 0.0], "optB88-vdW": [0.0, 0.0, 0.0], "RPBE": [0.0, 0.0, 0.0], "range": [0.0, 0.0, 0.0], "range_without_RPBE": [0.0, 0.0, 0.0]}}}, "in_rev-vdW-DF2": {"apart": {"RhCl(CO)2*": "Rh to 5 Rh; C to 1 Rh (×2); Cl to 3 Rh", "RhCl(CO)*": "Rh to 5 Rh; C to 1 Rh; Cl to 2 Rh", "CO*": "C to 2 Rh"}, "along_the_path": {"before": {"eV_against_the_top_on_the_structures_mesh": -0.06, "parting_Rh1–C2_Å": 2.04, "bonded": "Rh to 5 Rh; C to 1 Rh (×2); Cl to 3 Rh"}, "top": {"eV_against_the_top_on_the_structures_mesh": 0.0, "parting_Rh1–C2_Å": 2.33, "bonded": "Rh to 5 Rh; C to 1 Rh (×2); Cl to 1 Rh"}, "after": {"eV_against_the_top_on_the_structures_mesh": -0.2, "parting_Rh1–C2_Å": 3.34, "bonded": "Rh to 5 Rh; C to 1 Rh (×2); Cl to 1 Rh"}}, "at_the_top": {"bonds_to_the_slab_Å": {"Rh1–Rh(s)": [2.66, 2.68, 2.76, 2.77, 2.79], "C2–Rh(s)": [1.89], "C4–Rh(s)": [1.96], "Cl6–Rh(s)": [2.41]}, "own_bonds_Å": {"Rh1–C2": 2.33, "C2–O3": 1.17, "Rh1–C4": 2.0, "C4–O5": 1.18, "Rh1–Cl6": 2.39}, "bader_charge_e": -0.57, "bader_charges_e": {"Rh1": 0.29, "C2": 0.88, "O3": -1.07, "C4": 0.8, "O5": -1.07, "Cl6": -0.4}, "work_function_eV": {"clean": 5.15, "with_it": 5.69}, "d_band_centre_of_the_bonded_atoms_when_clean_eV": -1.78, "largest_move_of_a_slab_atom_Å": 0.12, "wavenumbers_cm-1": "160i 39 57 58 89 98 137 196 200 200 232 341 368 387 396 400 1787 1902", "structure_Å": "Rh1 0.00 0.00 0.93; C2 -2.01 -0.61 1.94; O3 -2.14 -0.54 3.09; C4 0.91 -1.71 1.44; O5 1.69 -1.87 2.31; Cl6 -0.46 2.27 1.52; Rh(s) 1.21 -0.92 -1.41; Rh(s) -0.91 0.77 -1.45; Rh(s) 1.55 1.61 -0.70; Rh(s) -2.37 -0.93 0.11; Rh(s) -0.17 -2.64 0.09; Rh(s) -0.57 3.32 -0.64"}}, "doubts": ["Some of these results are doubtful; see the notes after them."], "notes_on_the_results": {"doubts": ["On PET-MAD the molecule broke as it landed in 28 of 112 tries, so it probably also has a faster way to split than this one."]}, "run_times": ["a search for a fragment's poses with the learned potential PET-MAD (78 atoms): 1,270 s on 16 vCPUs (AMD EPYC).", "a search for a step's saddles with the learned potential PET-MAD (78 atoms): 1,252 s on 16 vCPUs (AMD EPYC).", "rev-vdW-DF2 search for a saddle and its ends in our DFT code, with the learned potential PET-MAD choosing the steps, 2 runs (78 atoms): 716 to 2,623 s each on 16 vCPUs (Intel Xeon).", "rev-vdW-DF2 relaxation of a slab in our DFT code (72 atoms): 34 s on 16 vCPUs (AMD EPYC).", "rev-vdW-DF2 single point on a slab in our DFT code, with a search for lower electronic states, 3 runs (72 to 78 atoms): 25 to 469 s each on 16 vCPUs (AMD EPYC).", "r²SCAN+rVV10 single point on a slab in our DFT code, with a search for lower electronic states, 2 runs (72 to 78 atoms): 122 to 786 s each on 16 vCPUs (AMD EPYC, Intel Xeon).", "optB88-vdW single point on a slab in our DFT code, with a search for lower electronic states, 2 runs (72 to 78 atoms): 38 to 152 s each on 16 vCPUs (AMD EPYC).", "RPBE single point on a slab in our DFT code, with a search for lower electronic states, 2 runs (72 to 78 atoms): 29 to 40 s each on 16 vCPUs (AMD EPYC).", "searches for saddles and their ends with a learned potential, and not DFT (78 atoms): 38 s on one shared H100.", "rev-vdW-DF2 force constants of an adsorbate by finite differences in our DFT code (78 atoms): 969 s on 16 vCPUs (Intel Xeon)."]}